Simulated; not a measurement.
{"formula": "CsCdZnF6", "space_group": "Imma", "property": "Bader charges", "method": {"name": "r²SCAN, with Bader's analysis of the density", "program": "our DFT code", "known_error": "In our tests on over 100 crystals, our DFT code's and VASP's mean charges of an element differed by 0.01 e in the median, and by about 0.3 e at most, in perchlorates, where our DFT code's match a calculation with all the electrons."}, "notes": ["A Bader charge is not an oxidation state: in a salt it's usually smaller, and in an alloy it also counts how the atoms share the space.", "Our own script averages the atoms' charges, and gives any maximum of the density on a bond between two like atoms of a non-metal or metalloid to those atoms.", "Electrons between the atoms, as in an electride, count as an atom's unless the density has a maximum there.", "The remaining notes are on the crystal's structure and ground state.", "Without a U, r²SCAN can turn an insulating oxide or halide with moments into a metal.", "r²SCAN can give a metal moments that are too large, or that the real one lacks, and can choose the wrong order."], "values": {"mean_charges_e": {"Cs": 0.95, "Cd": 1.56, "Zn": 1.71, "F": -0.7}, "mean_basin_volumes_Å3": {"Cs": 38.5, "Cd": 13.9, "Zn": 7.3, "F": 15.3}}, "structure": {"cell": {"a": 7.63, "b": 7.676, "c": 10.411}, "sites": [["Cs", "4e", 0, 0.25, 0.601], ["Cd", "4a", 0, 0, 0], ["Zn", "4c", 0.25, 0.25, 0.25], ["F", "4e", 0, 0.25, 0.2834], ["F", "4e", 0, 0.25, 0.9033], ["F", "16j", 0.2257, 0.0721, 0.1205]], "relaxed_in": "r²SCAN", "starting_structure": "a calculated one from the Alexandria database"}, "ground_state": {"method": "r²SCAN", "program": "our DFT code", "energy_above_hull_meV_per_atom": 22, "magnetic_order": "ferromagnetic"}, "run_times": {"this_property": ["Our DFT code, r²SCAN single point with Bader charges (18 atoms, 384 k-points, spin-polarised): 1.7 min on 16 vCPUs (Intel Xeon)."]}}